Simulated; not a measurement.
{"formula": "Mg4RhAu2", "space_group": "R-3m", "property": "orbital make-up of the electronic states", "method": {"name": "r²SCAN, with Löwdin's projections of the states", "program": "our DFT code", "known_error": "In our tests on 61 crystals, our DFT code and VASP agreed within 0.05 eV on a centre and 1 point on a share nine times in ten, but another choice of orbitals often changes a share by 10 to 60% of itself, and typically moves a centre by 0.1 eV, or by 0.3 for an early metal's d and 0.7 for a metal's p."}, "notes": ["Our DFT code projects the states on free atoms' orbitals, made orthogonal by Löwdin's method, and our own script averages over energy, so counts and shares are approximate.", "A shell's centre is the mean energy of the middle 80% of its filled states, over all its element's atoms, and its marks are the means around their 10% and 90% points. Its count includes its share of the bonds, so a formally empty shell has one too.", "Energies are from the Fermi level, and states are counted down to −12 eV. A shell may have gaps between its marks, so its centre is a mean and needn't be a level. Weight in a distant band can pull a mark far out, and the centre too.", "Densities of states are of both spins, and are converged to about 5%, except beside narrow peaks and in dips. Those at the Fermi level are averaged over about 0.1 eV, so beside a steep edge they take in its tail.", "These states are calculated without spin–orbit coupling, which would split Au 5d."], "caution": "Some of these results are doubtful; see the notes after them.", "structure": {"cell": {"a": 4.481, "c": 22.013}, "sites": [["Mg", "6c", 0, 0, 0.1263], ["Mg", "6c", 0, 0, 0.376], ["Rh", "3a", 0, 0, 0], ["Au", "6c", 0, 0, 0.2518]], "relaxed_in": "r²SCAN", "starting_structure": "a calculated one from the Alexandria database"}, "values": {"filled_shells": {"Rh 4d": {"electrons_per_atom": 9.0, "centre_eV": -1.79, "lower_mark_eV": -3.7, "upper_mark_eV": -1.0}, "Au 5d": {"electrons_per_atom": 9.8, "centre_eV": -5.1, "lower_mark_eV": -5.6, "upper_mark_eV": -4.4}}, "states_at_the_fermi_level_per_eV_per_atom": 0.38, "mean_states_per_eV_per_atom_in_ranges_from_the_fermi_level": {"−1.5 to 0 eV": 0.58, "−0.3 to 0 eV": 0.4, "0 to 0.3 eV": 0.37, "0 to 1.5 eV": 0.27}, "shares_at_the_fermi_level_percent": {"Rh 4d": 16, "Au 5d": 3, "the rest": 82}, "states_at_the_fermi_level_per_eV_per_atom_of_its_element": {"Rh 4d": 0.42, "Au 5d": 0.036}}, "ground_state": {"method": "r²SCAN", "program": "our DFT code", "energy_above_hull_meV_per_atom": 5, "magnetic_order": "none"}, "notes_on_the_results": {"notes": ["Within 1.5 eV of the Fermi level the density of states, per eV and atom and averaged over about 0.1 eV, is highest (1.48) at −1.40 eV. It stays above half of that from −2.12 to −1.23 eV, which reaches beyond those 1.5 eV. Within 1.5 eV of the Fermi level it is lowest (0.22) at +0.75 eV.", "The rest of the states lies in shells that aren't named, such as most elements' outer s, or in no orbital, as between the atoms. At the Fermi level it is so large that the named shells are a poor description. Most metals' empty p shells aren't projected on, so their neighbours' counts and shares take in part of that weight."]}, "run_times": {"this_property": ["Our DFT code, r²SCAN single point with density of states (7 atoms, 9×9×9 k-mesh, 17×17×17 k-mesh for the density of states): 17 s on 16 vCPUs (AMD EPYC)."]}}